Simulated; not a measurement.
{"formula": "C7H5BrN2S", "space_group": "P-1", "property": "effective masses", "method": {"name": "r²SCAN+rVV10 without spin–orbit coupling or phonons, as the bare bands' conductivity masses, averaged over each edge's carriers at 300 K", "program": "The DFT code and BoltzTraP2 26.3.1"}, "notes": ["A carrier's mass is the harmonic mean over directions.", "The distance to the next band is the least at one k-point, among the states within 0.1 eV of the edge.", "Coordinates of k are in the reciprocal axes of the conventional cell.", "The remaining notes are on the crystal's structure and ground state.", "In a crystal of molecules, the gap in r²SCAN+rVV10 was typically 35 to 45% narrower than by G₀W₀ in our tests."], "structure": {"cell": {"a": 6.904, "b": 6.922, "c": 8.781, "alpha": 94.34, "beta": 106.25, "gamma": 98.63}, "sites": [["C", "2i", 0.0741, 0.0451, 0.2754], ["C", "2i", 0.1389, 0.0056, 0.7413], ["C", "2i", 0.1355, 0.2947, 0.097], ["C", "2i", 0.1941, 0.192, 0.7086], ["C", "2i", 0.1769, 0.8947, 0.3223], ["C", "2i", 0.2741, 0.4654, 0.1211], ["C", "2i", 0.3254, 0.3568, 0.3492], ["H", "2i", 0.0185, 0.2166, -0.007], ["H", "2i", 0.2946, 0.5635, 0.0348], ["H", "2i", 0.344, 0.2706, 0.7132], ["H", "2i", 0.3373, 0.8913, 0.3393], ["H", "2i", 0.3833, 0.3379, 0.4738], ["N", "2i", 0.1697, 0.226, 0.2439], ["N", "2i", 0.3911, 0.5034, 0.2787], ["S", "2i", 0.0146, 0.6949, 0.3444], ["Br", "2i", 0.3246, 0.8314, 0.7971]], "relaxed_in": "r²SCAN+rVV10", "starting_structure": "a measured one from the Crystallography Open Database"}, "values": {"electron_mass_mₑ": 5.8, "electron_masses_by_direction_mₑ": {"at 6° from b": 3.6, "at 10° from c": 5.2, "at 2° from the normal to the bc plane": 23}, "electron_density_of_states_mass_mₑ": 7.2, "effective_density_of_conduction_states_at_300_K_per_cm3": 4.8e+20, "conduction_bottom_at": "near k = (0.25, 0.03, −0.48)", "distance_to_the_next_conduction_band_eV": 0.25, "hole_mass_mₑ": 6.7, "hole_masses_by_direction_mₑ": {"at 16° from [1−10]": 3.3, "at 10° from [101]": 9.8, "at 15° from [110]": 23}, "hole_density_of_states_mass_mₑ": 8.4, "effective_density_of_valence_states_at_300_K_per_cm3": 6.1e+20, "valence_top_at": "near k = (−0.09, 0.3, 0.26)", "distance_to_the_next_valence_band_eV": 0.0}, "ground_state": {"method": "r²SCAN+rVV10", "program": "dft", "energy_above_hull_meV_per_atom": 355, "magnetic_order": "none"}, "notes_on_the_results": {"notes": ["The remaining notes are on the crystal's structure and ground state.", "Its volume ends 6% smaller than in the measured structure from which it began. The calculation leaves out thermal and zero-point expansion."], "on_the_method": {"known_error": "We have no test on crystals of molecules or on bands as narrow as its electrons' and holes', whose masses depend strongly on the functional, and whose real carriers often hop as small polarons."}}, "run_times": {"this_property": ["r²SCAN+rVV10 single point with band energies, 6 runs (32 atoms, 30 k-points): from 6 s (bands at 2 k-points) to 17 s (bands at 74 k-points) on 16 vCPUs, summing to 79 s.", "BoltzTraP2, band interpolation and Boltzmann transport (32 atoms, 7 bands, 598 irreducible k-points): 8 s on 4 vCPUs (AMD EPYC).", "Together these used 22 vCPU-minutes."]}}